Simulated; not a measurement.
{"guest": "I", "face": "NiAl(100)", "about": "I in place of Ni, from the face inwards. That bears on whether it gathers at the face of a growing film of NiAl, or is buried in it. The face was cut from the crystal with a = 2.88 Å, with Al outermost.", "method": "Plane-wave PAW DFT in VASP 6.6.1, with its usual datasets at 450 eV. rev-vdW-DF2 made the structures, from the proposals of the learned potential PET-MAD. RPBE, BEEF-vdW and r²SCAN+rVV10 are single points on those, with all lengths scaled to each one's own lattice. The face is an ideal one, in a small cell with no other defect, and energies are electronic unless they say otherwise. The slab is Al40Ni32, 11.5 Å thick with its lowest 24 atoms held, in a cell of 0.66 nm² by 25 Å. Its k-mesh is 3×3 for structures and 4×4 shifted for energies, which are extrapolated from a Gaussian smearing of 0.2 eV, and have a dipole correction. The slab's runs have no spin, and each state was tested for a magnet from one start in rev-vdW-DF2. Against rev-vdW-DF2's, lengths are +1.3% in RPBE, +0.7% in BEEF-vdW, -0.7% in r²SCAN+rVV10. The guest is counted from HI less ½ H2, in the gas, and the atom that it replaces from ferromagnetic solid Ni, which needn't be in equilibrium with this compound.", "search": "One Ni atom was replaced in each of 2 of its planes. At each site, PET-MAD relaxed 32 starts up to 1.5 Å off the site, and DFT the lowest one or two that stayed within 2.4 Å of it and left the other atoms on theirs. Any structure in which whole planes of the film had slid was set aside, even if lower, since these values are for the unfaulted film. The guest may be lower between the atoms, on top of the face, or where a neighbour has filled the site, none of which is sought here, and nor is any barrier.", "known_errors": ["Our check against measurements, mostly quoted ones, had only lone atoms in pure metals, with no halogen and only two on a lattice site. It added the interstitials' zero-point energies. For the deepest H's energy against the enthalpy of solution in the bulk, in 14 cases (H), rev-vdW-DF2 was off by a mean 0.11 eV (24% of their mean size), and by 21% in the changes between them, which met our mark. The first figure is 42% in RPBE, 52% in BEEF-vdW and 23% in r²SCAN+rVV10. For the face's state against the deepest, beside the enthalpy of segregation, in 15 cases (C, S, Si and H), rev-vdW-DF2 was off by a mean 0.29 eV (23% of their mean size), and by 56% in the changes between them, which missed our mark. The first figure is 25% in RPBE, 25% in BEEF-vdW and 30% in r²SCAN+rVV10. Those on a lattice site were off by 0.70 eV (50%) and 0.75 eV (79%), against measurements that we had marked beforehand as weak.", "In random samples, the differences between a case's states and tops moved by a mean 0.01 eV (1% of their mean size) and at most 0.10 eV, in 174 cases, with two more k-points each way in rev-vdW-DF2. Lone atoms' formation energies then moved by a mean 0.01 eV (1% of their mean size) and at most 0.14 eV, in 171 cases. The Bader charges' grid wasn't tested.", "Our DFT code, a second code with its own datasets, differed on the energies between states and tops by a mean 0.02 eV (1% of their mean size) and at most 0.14 eV, in 122 cases, and in r²SCAN+rVV10 by a mean 0.02 eV (1% of their mean size) and at most 0.15 eV, in 122 cases. It didn't repeat the formation energies.", "On lattice sites, a larger slab moved those differences in rev-vdW-DF2 by a mean 0.11 eV (13% of their mean size) and at most 0.53 eV, in 18 cases, and the formation energies by a mean 0.09 eV (5% of their mean size) and at most 0.59 eV, in 20 cases.", "Between the atoms, a larger slab moved those differences in rev-vdW-DF2 by a mean 0.08 eV (4% of their mean size) and at most 0.37 eV, in 9 cases, and the formation energies by a mean 0.05 eV (4% of their mean size) and at most 0.20 eV, in 9 cases.", "With three times the starts, on the same potential, 1 of 119 states and 1 of 15 tops were new or over 0.05 eV lower."], "sites": [{"site_under_the_outermost_atoms_Å": 1.4, "outcome": "No minimum was found with the guest on that site. DFT's starts ended 2 with the guest over 2.4 Å from the site."}, {"site_under_the_outermost_atoms_Å": 4.3, "the_guest_lies": "in the site", "formation_energy_eV": {"rev-vdW-DF2": 5.68, "RPBE": 6.16, "BEEF-vdW": 5.99, "r²SCAN+rVV10": 6.54, "range": "0.86 eV, 14% of their mean size", "signs": "agree"}, "in_rev-vdW-DF2": {"move_off_the_site_Å": 0.37, "height_over_the_clean_face's_outermost_atoms_Å": -3.94, "nearest_neighbours_Å": {"Ni": [2.56, 2.92, 2.92, 2.93, 2.93], "Al": [2.79, 2.79, 2.79, 2.79, 2.82, 2.82, 2.82, 2.82]}, "bader_charge_e": -1.0, "largest_move_of_a_film_atom_Å": 0.65, "it_and_its_neighbours_Å": "I 0.00 0.00 -3.94; Ni 0.01 0.00 -1.38; Al -2.37 0.00 -2.47; Al 0.00 2.37 -2.47; Al 0.00 -2.38 -2.47; Al 2.38 0.00 -2.47; Al -2.14 0.00 -5.77; Al 0.00 2.14 -5.77; Al 0.00 -2.14 -5.77; Al 2.15 0.00 -5.77; Ni -2.06 2.06 -4.16; Ni -2.06 -2.06 -4.16; Ni 2.07 -2.06 -4.16; Ni 2.07 2.06 -4.16"}}], "doubts": ["Some of these results are doubtful; see the notes after them."], "notes_on_the_results": {"doubts": ["The clean slab may be a magnet, as its test with spin gave no usable energy."]}, "run_times": ["rev-vdW-DF2 single points on a crystal at several volumes in VASP, 2 runs (1 to 2 atoms): 356 to 381 s each on 16 vCPUs (AMD EPYC).", "RPBE single points on a crystal at several volumes in VASP, 2 runs (1 to 2 atoms): 28 to 41 s each on 16 vCPUs (AMD EPYC).", "BEEF-vdW single points on a crystal at several volumes in VASP, 2 runs (1 to 2 atoms): 380 to 385 s each on 16 vCPUs (AMD EPYC).", "r²SCAN+rVV10 single points on a crystal at several volumes in VASP, 2 runs (1 to 2 atoms): 86 to 106 s each on 16 vCPUs (AMD EPYC).", "a search with the learned potential PET-MAD, 3 runs (72 atoms): 48 to 170 s each on 16 vCPUs (AMD EPYC, Intel Xeon).", "rev-vdW-DF2 relaxation of a slab in VASP, with the learned potential PET-MAD choosing the steps, 5 runs (72 atoms): 341 to 3,364 s each on 16 vCPUs (AMD EPYC, Intel Xeon).", "rev-vdW-DF2 single point on a slab in VASP, with Bader's charges by critic2, 2 runs (72 atoms): 436 to 515 s each on 16 vCPUs (Intel Xeon).", "RPBE, BEEF-vdW and r²SCAN+rVV10 single points on a slab in VASP, 2 runs (72 atoms): 2,121 to 2,326 s each on 16 vCPUs (AMD EPYC, Intel Xeon).", "rev-vdW-DF2 test for spin in VASP, 2 runs (72 atoms): 5,121 to 7,102 s each on 16 vCPUs (AMD EPYC, Intel Xeon).", "rev-vdW-DF2 relaxation of a molecule, and its single points in four functionals, in VASP, 2 runs (2 atoms): 132 to 291 s each on 16 vCPUs (AMD EPYC, Intel Xeon)."]}